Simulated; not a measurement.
{"formula": "RbH5", "space_group": "C2/m", "property": "spin–orbit splittings at the band edges", "method": {"name": "r²SCAN with spin–orbit coupling", "program": "dft", "known_error": "In our tests on 11 semiconductors with no atom heavier than tellurium, r²SCAN's split-off energies were typically 5% under the measured ones (in Carrier and Wei, arXiv:cond-mat/0403409), while its gaps are usually too narrow, and its spin splittings have had only one test against measurement (Sakano et al., arXiv:1205.3005)."}, "notes": ["The bands, and so the gap, were made self-consistent with spin–orbit coupling, with no atom moved.", "The crystal has an inversion, which with time reversal keeps every level twofold, so no band's spins are split.", "Coordinates of k are in the reciprocal axes of the conventional cell.", "The remaining notes are on the crystal's structure and ground state.", "The gap in r²SCAN is typically 20 to 30% too narrow, by our tests."], "structure": {"cell": {"a": 7.776, "b": 5.054, "c": 4.887, "beta": 126.65}, "sites": [["Rb", "2a", 0, 0, 0], ["H", "2d", 0, 0.5, 0.5], ["H", "4i", 0.2726, 0, 0.7471], ["H", "4i", 0.3423, 0, 0.684]], "relaxed_in": "r²SCAN", "starting_structure": "a calculated one from the Alexandria database"}, "values": {"r²SCAN_gap_without_the_coupling_eV": 2.71, "r²SCAN_gap_with_the_coupling_eV": 2.71, "valence_top_at": "near k = (0.08, 0, 0.04)", "conduction_bottom_at": "zone-boundary point k = (0.5, 0.5, 0)", "valence_spin_splitting_meV": 0, "valence_spin_splitting_coefficient_α_eV_Å": 0, "conduction_spin_splitting_meV": 0, "conduction_spin_splitting_coefficient_α_eV_Å": 0}, "ground_state": {"method": "r²SCAN", "program": "dft", "energy_above_hull_meV_per_atom": 57, "magnetic_order": "none"}, "notes_on_the_results": {"notes": ["Without the coupling, neither edge is a threefold level that lies clear of the other bands, so no split-off energy is given."]}, "run_times": {"this_property": ["r²SCAN+SOC single point with band energies (6 atoms, 5×5×5 k-mesh, with a search for the band edges over many further k-points): 5 s on 16 vCPUs (Intel Xeon)."]}}